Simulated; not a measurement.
{"formula": "TlMn2InBr8", "space_group": "C2/m", "property": "magnetic ordering temperature, exchange couplings and magnons", "method": {"name": "r²SCAN+U+rVV10 (U = 1.7 eV on Mn) fit to collinear orders' energies, with a classical Monte Carlo", "program": "The DFT code and UppASD 6.0.2", "known_error": "On oxides and fluorides with a U it was mostly too low, and came within a quarter of the measured ordering temperature for 7 of 9 in our first test but only 1 of 11 in a second, where it gave 0.1 to 2 times the measured one, and it was far too high for a ferromagnetic iodide."}, "notes": ["The couplings are from the energies of collinear orders, with the relaxed crystal held. 19 runs were made, in cells of up to 24 atoms. The k-meshes have 15 to 30 points.", "The Curie–Weiss temperature is much rougher than an ordering temperature, and can have the wrong sign where couplings compete.", "A coupling's neighbours are the number of such pairs that an atom of its first site has, on average.", "With the same couplings, quantum spins S would have mean-field and Curie–Weiss temperatures (S + 1)/S times as large as these classical ones.", "With a U the couplings and magnons may still be too strong. Classical spins order too low, which can hide that in the temperature.", "The values leave out spin–orbit coupling.", "The remaining notes are on the crystal's structure and ground state.", "In our tests on five chlorides and bromides, the gap in r²SCAN with a U was up to 1.5 eV too narrow.", "r²SCAN+U+rVV10 can choose the wrong magnetic order, or give one to a crystal that really has none."], "caution": "Some of these results are doubtful; see the notes after them.", "structure": {"cell": {"a": 10.701, "b": 7.624, "c": 9.412, "beta": 97.26}, "sites": [["Tl", "2a", 0, 0, 0], ["Mn", "4i", 0.3779, 0, 0.7249], ["In", "2c", 0, 0, 0.5], ["Br", "4i", 0.2452, 0, 0.4817], ["Br", "4i", 0.3094, 0, 0.961], ["Br", "8j", 0.0341, 0.244, 0.7105]], "relaxed_in": "r²SCAN+U+rVV10 (U = 1.7 eV on Mn)", "starting_structure": "a calculated one from the Alexandria database"}, "values": {"neel_temperature_K": 2.3, "mean_field_temperature_K": 5.2, "curie_weiss_temperature_K": -11, "model_keeps_the_order": true, "magnon_bandwidth_meV": 0.76, "fastest_magnon_speed_km_per_s": 0.52, "mean_spins_with_what_they_induce_μB": {"Mn": 5.0}, "chief_couplings": [{"pair": "Mn–Mn", "distance_Å": 5.25, "neighbours": 1, "spins": "opposed", "J_meV": -0.27}, {"pair": "Mn–Mn", "distance_Å": 5.5, "neighbours": 1, "spins": "opposed", "J_meV": -0.46}, {"pair": "Mn–Mn", "distance_Å": 6.08, "neighbours": 2, "spins": "half opposed", "J_meV": -0.19}, {"pair": "Mn–Mn", "distance_Å": 6.57, "neighbours": 4, "spins": "half opposed", "J_meV": -0.24}, {"pair": "Mn–Mn", "distance_Å": 7.24, "neighbours": 2, "spins": "half opposed", "J_meV": -0.04}, {"pair": "Mn–Mn", "distance_Å": 7.62, "neighbours": 2, "spins": "opposed", "J_meV": -0.35}, {"pair": "Mn–Mn", "distance_Å": 8.64, "neighbours": 1, "spins": "parallel", "J_meV": 0.07}, {"pair": "Mn–Mn", "distance_Å": 9.4, "neighbours": 2, "spins": "parallel", "J_meV": -0.08}]}, "ground_state": {"method": "r²SCAN+U+rVV10", "program": "dft", "energy_above_hull_meV_per_atom": 95, "magnetic_order": "antiferromagnetic"}, "notes_on_the_results": {"notes": ["They are fitted to E = −Σ J e·e over pairs of unit vectors, so a positive J favours parallel spins. There are 8 couplings, out to 9.4 Å, which take in those of longer bonds. The fit has no separate term for one bond within that reach, at 9.26 Å, so its coupling is either missing or taken in by others. The fit misses the energies by 0.02 meV per spin, where those energies span 2.2 meV per spin. So large a misfit could hide weak couplings that matter, so the results are rough.", "All of one atom's couplings add up to: Mn +1.34 meV. In such a sum each counts as positive where it favours this order. In the model, parallel spins lie 2.1 meV per spin above this order, with the structure held.", "Cooled in UppASD, the model ends in a spiral or canted state, under 0.01 meV per spin below this order. That gain is only 0.1% of the cooled state's energy. In that state the Mn–Mn pairs at 6.57 Å that are parallel in this order have a mean cosine of +0.81, and the Mn–Mn pairs at 7.62 Å that are opposed in this order have a mean cosine of −0.95. That is so near to this order that it counts as the same.", "Couplings that oppose this order cancel 39% of those that favour it. The Monte Carlo's figure is sensitive to errors in that share.", "The magnons are from linear spin-wave theory without anisotropy. The long waves' speed in the slowest direction couldn't be settled."]}, "run_times": {"this_property": ["r²SCAN+U+rVV10 single point, 17 runs (24 atoms, spin-polarised): from 11 s to 28 s (both of those: 18 k-points) on 16 vCPUs (Intel Xeon), summing to 5.0 min.", "r²SCAN+U+rVV10 single point, 2 runs (12 atoms, 30 k-points, spin-polarised): 21 to 29 s each on 4 vCPUs (Intel Xeon).", "UppASD, classical Heisenberg Monte Carlo temperature scan with the model's ground state and spin waves (4 spins and 30 couplings per cell, supercells of some thousands of spins): 2.5 min on 16 vCPUs (AMD EPYC).", "Together these used 2.1 vCPU-hours."]}}